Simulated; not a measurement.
{"formula": "Zr3Te", "space_group": "P2_1/m", "property": "relaxed structure and formation energy", "method": {"name": "r²SCAN", "program": "our DFT code", "known_error": "On compounds other than oxides and halides in our tests, it missed measured formation enthalpies by 0.06 eV per atom and volumes by 1.6% on average. Its competing phases and elements may have used any of our builds. Put on one zero, their energies agreed within 0.13 meV per atom in nine of ten, but about one magnetic run in fifty ended in another state."}, "notes": ["A learned potential took the relaxation's first steps, and DFT finished it. No distortion of lower symmetry was looked for, except any that an order of spins or orbitals brings, so the crystal may be unstable against one.", "The values with spin–orbit coupling rest on a further run, with no atom moved. All the others leave it out.", "The hull is built from a list of measured and predicted phases of these elements, in the same method. Most of those were relaxed by a learned potential and then loosely by DFT, which in a few left the potential's cell as it was.", "In our tests the cohesive energies of 22 transition metals missed by 0.4 eV per atom on average, and a compound carries its elements' errors in proportion.", "The states at the Fermi level are averaged over about 0.1 eV.", "A label such as Zr1 counts that element's sites, in the structure's order.", "The formation energy is relative to ω-Zr (lower in r²SCAN than its usual form) and trigonal Te."], "values": {"formation_energy_eV_per_atom": -0.477, "energy_above_hull_meV_per_atom": 100, "cohesive_energy_eV_per_atom": 5.31, "band_gap_eV": 0.0, "states_at_fermi_level_per_eV_per_atom": 0.78, "unenhanced_sommerfeld_coefficient_mJ_per_K2_per_mol_of_atoms": 1.84, "density_g_per_cm3": 7.1, "volume_Å3_per_atom": 23.47, "magnetic_order": "none", "formation_energy_with_spin_orbit_eV_per_atom": -0.472, "band_gap_with_spin_orbit_eV": 0.0, "states_at_fermi_level_with_spin_orbit_per_eV_per_atom": 0.78, "dimensions_of_bonding": 3, "is_polar": false, "nearest_neighbours_Å": {"Zr–Te": 2.99}, "neighbours": {"Zr1": "2 Te at 3.00 Å and 8 Zr at 3.06 to 3.53 Å", "Zr2": "4 Te (2 at 2.99, 1 at 3.14 and 1 at 3.58 Å) and 7 Zr at 3.11 to 3.66 Å", "Zr3": "3 Te (2 at 3.00 and 1 at 3.21 Å) and 9 Zr at 3.10 to 3.66 Å", "Te": "9 Zr at 2.99 to 3.58 Å"}, "lowest_mixture_of_other_formulas": [{"formula": "Zr2Te", "space_group": "Pnnm", "share_of_atoms": 0.75, "formation_energy_eV_per_atom": -0.743, "structure_is_by_analogy": true}, {"formula": "Zr", "share_of_atoms": 0.25}], "energy_above_that_mixture_meV_per_atom": 80}, "structure": {"cell": {"a": 6.648, "b": 3.872, "c": 7.696, "beta": 108.59}, "sites": [["Zr", "2e", 0.0643, 0.25, 0.3732], ["Zr", "2e", 0.2986, 0.25, 0.8932], ["Zr", "2e", 0.5982, 0.25, 0.3825], ["Te", "2e", 0.7391, 0.25, 0.8227]], "relaxed_in": "r²SCAN", "before_relaxation": {"source": "a calculated one from the Alexandria database", "space_group": "P2_1/m", "cell": {"a": 6.631, "b": 3.891, "c": 7.688, "beta": 109.34}, "sites": [["Zr", "2e", 0.0634, 0.25, 0.3727], ["Zr", "2e", 0.2964, 0.25, 0.8894], ["Zr", "2e", 0.595, 0.25, 0.3806], ["Te", "2e", 0.7458, 0.25, 0.8276]]}}, "repeats": [{"of": "relaxation and ground state", "report": ["VASP relaxed Zr₃Te again in r²SCAN, from our DFT code's structure but with its own starting spins, with VASP's own PAW files and energies of the elements. Our DFT code's values are in brackets.", "It has space group P2_1/m, with a = 6.640 Å (6.648 Å), b = 3.874 Å (3.872 Å), c = 7.703 Å (7.696 Å), β = 108.55° (108.59°), and no atom shifted by more than 0.010 Å within the cell.", "Formation energy: −0.478 eV per atom (−0.477).", "Volume: 23.49 Å³ per atom (23.47).", "Gap: 0.00 eV (0.00)."], "run_times": {"this_calculation": ["The learned potential PET-OMat, finite-difference Hessian to precondition DFT's relaxation (8 atoms): 13 s on 4 vCPUs (AMD EPYC)."]}}], "notes_on_the_results": {"notes": ["Through its 2 Te, Zr1 shares edges with 2 Zr, and corners with 12 Zr (Zr–Te–Zr 59 to 160°). Through its 4 Te, Zr2 shares edges with 6 Zr, and corners with 20 Zr (Zr–Te–Zr 59 to 162°). Through its 3 Te, Zr3 shares edges with 4 Zr, and corners with 16 Zr (Zr–Te–Zr 60 to 135°).", "The crystal lies 100 meV per atom above another structure of this formula, one from the Materials Project in space group I-4. That structure has a formation energy of −0.577 eV per atom and 23.0 Å³ per atom, and is listed with 16 atoms in its primitive cell. On its own mesh of k-points, that structure's gap is zero in r²SCAN. The Materials Project or the COD lists a sample in that space group.", "No lower state came from starting with parallel or opposed spins. The first, coarse run had moments, which died in the relaxation."]}, "run_times": {"relaxation_and_ground_state": ["The learned potential PET-MAD, first guess at the structure, which DFT may not use (8 atoms): 15 s on 4 vCPUs (AMD EPYC).", "Our DFT code, r²SCAN single point, 10 runs (8 atoms): from 9 s (48 k-points, spin-polarised) to 69 s (180 k-points, spin-polarised, light settings) on 4 vCPUs, summing to 5.1 min.", "Our DFT code, r²SCAN single point (8 atoms, 480 k-points): 15 s on 16 vCPUs (Intel Xeon).", "Our DFT code, r²SCAN relaxation, 2 runs (8 atoms, 200 k-points, spin-polarised, 8 steps): 15 to 34 s each on 16 vCPUs.", "Our DFT code, r²SCAN single point with band energies (8 atoms, 240 k-points, bands at 338 k-points): 12 s on 16 vCPUs (Intel Xeon).", "Our DFT code, r²SCAN single point with density of states (8 atoms, 96 k-points, 768-point k-mesh for the density of states): 9 s on 16 vCPUs (Intel Xeon).", "Our DFT code, r²SCAN+SOC single point with density of states (8 atoms, 96 k-points, 768-point k-mesh for the density of states): 42 s on 16 vCPUs (Intel Xeon).", "Together these used 55 vCPU-minutes."]}}